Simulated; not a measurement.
{"material": "Pnma GeSe(001) on Pnma GdScO₃(100)", "family": "junctions of semiconductors and insulators", "design": {"substrate": "GdScO3", "film": "GeSe", "fit": 1}, "method": "One abrupt interface between two stoichiometric slabs in vacuum, at 0 K, with the film strained to the substrate. Indices are on the axes of each space group's standard setting. Each crystal was relaxed beforehand in r²SCAN+rVV10 in VASP. The learned potential PET-MAD ranked its faces and endings, and with D3 chose the arrangement, and but for magnetic metals and some other magnets set the film's thinning and inner displacements and each slab's far face, which DFT holds as they are. r²SCAN+rVV10 in our DFT code (PAW, 480 eV, dipole correction) relaxed up to 6 Å on each side of the interface, and the same atoms of each slab alone, for up to three pairs of endings. The values are those of the pair with the highest work of separation less the cost of its two cuts, which is the potential's less what the bare slabs gain in DFT. Band edges are those of the unstrained bulk crystals in HSE06, plus any spin–orbit shift from r²SCAN in VASP, lined up by the atoms' potentials in each slab's middle, and followed to the interface along any field there.", "check_against_measurements": {"summary": "The valence offsets were compared with published measurements on 103 pairs, whatever face was measured, and the conduction offsets on 40, many of them derived from measured gaps. They were 0.91 and 0.93 eV off (root mean square). Half of the valence offsets were within 0.38 eV, but 19 missed by over 1 eV, and the worst by 3.9 eV. Sorted afterwards, those with a face that is said to be made neutral by a partly filled plane, or with a warning of a field, did no better than predicting no change, and those with a gap of over 6 eV were about 1.2 eV off. The work and the dipole are unchecked. About a fifth of the library was added after this comparison: most of its magnets, ordered alloys and semimetals, every crystal of over 24 atoms, and those with Pr, Nd or a noble gas.", "properties": {"valence offset": {"bar": "missed, with a mean error in a change of 0.92 eV, against a bar of 0.35 and 1.76 for predicting no change", "least_change_taken_as_resolved": "0.95 eV"}, "conduction offset": {"bar": "missed, with a mean error in a change of 0.70 eV, against a bar of 0.35 and 1.42 for predicting no change", "least_change_taken_as_resolved": "0.95 eV"}}}, "known_limit": "Where our DFT code holds a lanthanide's 4f shell in the core, it uses pslibrary's PAW files with an added f projector. That projector was set by agreement with VASP, so a repeat in VASP isn't wholly independent.", "warnings": ["The 4f electrons of Gd are held in the core, as for a trivalent atom, by pslibrary's PAW files with an added f projector that was set by agreement with VASP.", "Nothing tests how far the two crystals would react in time, or whether this interface could be grown. Other faces, endings or oxygen contents can give very different values."], "caution": "Some of these results are doubtful; see the notes after them.", "substrate": {"formula": "GdScO3", "space_group": "Pnma", "lattice_lengths_A": [5.74, 7.91, 5.451], "face": "(100)", "cells_in_the_ending": 1, "outer_planes_before_relaxing": "O₂, GdO at 0.8 Å, Sc₂O at 1.2 Å, Gd at 1.5 Å", "on_the_relaxed_bare_face": "each element's outermost atom lies at a depth of 0.0 Å for O, 0.7 Å for Gd and 0.9 Å for Sc", "hse06_gap_eV": 6.28, "r2scan_rvv10_gap_without_spin_orbit_coupling_eV": 5.03, "spin_orbit_coupling_included": true, "bare_ionisation_energy_eV": 7.05, "bare_electron_affinity_eV": 0.77}, "film": {"formula": "GeSe", "space_group": "Pnma", "lattice_lengths_A": [10.904, 3.785, 4.571], "face": "(001)", "cells_in_the_ending": 1, "outer_planes_before_relaxing": "Ge, Se₂ at 1.8 Å, Ge at 2.3 Å", "on_the_relaxed_bare_face": "each element's outermost atom lies at a depth of 0.0 Å for Ge and 1.2 Å for Se", "note": "The lattice lengths are the unstrained crystal's, and the bare levels the strained film's.", "hse06_gap_eV": 1.33, "r2scan_rvv10_gap_without_spin_orbit_coupling_eV": 1.04, "spin_orbit_coupling_included": true, "bare_ionisation_energy_eV": 4.84, "bare_electron_affinity_eV": 3.51}, "fit": "2 cells of GeSe(001) on 2 of GdScO₃(100), with [010] along [010], in 86.2 Å² and 220 atoms; the film is strained by +4.5% and +0.0% in the plane and −4.1% along its normal", "values": {"valence_offset_eV": 3.1, "conduction_offset_eV": -1.85, "work_of_separation_J_per_m2": 0.55, "shortest_distance_across_A": 1.94, "interface_dipole_eV": 0.89, "alignment": "straddling (type I), with the lower conduction edge in GeSe and the higher valence edge in GeSe"}, "standard_errors": {}, "definitions": {"valence_offset_eV": "The film's valence edge less the substrate's.", "conduction_offset_eV": "The film's conduction edge less the substrate's.", "work_of_separation_J_per_m2": "The energy to part the interface into two relaxed slabs, with the film still strained.", "shortest_distance_across_A": "The shortest distance between an atom of the substrate and one of the film.", "interface_dipole_eV": "How far joining raises the film's levels against the substrate's, from where a common vacuum level puts them."}, "search": ["the learned potential PET-MAD, with D3's dispersion, relaxed 32 placings, and has a work of separation of 0.58 J/m² for this one", "GdScO₃ ends, before relaxing and in one cell of its face, in O₂, GdO at 0.8 Å, Sc₂O at 1.2 Å, Gd at 1.5 Å", "GeSe ends, before relaxing and in one cell of its face, in Ge, Se₂ at 1.8 Å, Ge at 2.3 Å", "the potential has no spin, and was given Y in place of Gd"], "other_endings": [], "bonding": "shortest distance across 1.94 Å (Ge–O, the film's atom first); contacts within 1.17 times their covalent radii and 0.7 Å of both atoms' shortest: Ge–O 2.3 per nm² at 1.94–2.00 Å, Ge–Sc 1.2 per nm² at 2.84 Å, Se–Gd 2.3 per nm² at 3.02–3.05 Å, Se–Sc 1.2 per nm² at 3.09 Å", "structure": {"cell_A": [[0.0, 7.91, 0.0], [-10.903, 0.0, 0.0], [0.0, 0.0, 56.0]], "symbols": "O O Gd O Sc Sc O Gd O O O O Gd O Sc Sc O Gd O O O O Gd O Sc Sc O Gd O O O O Gd O Sc Sc O Gd O O O O Gd O Sc Sc O Gd O O O O Gd O Sc Sc O Gd O O O O Gd O Sc Sc O Gd O O O O Gd O Sc Sc O Gd O O O O Gd O Sc Sc O Gd O O O O Gd O Sc Sc O Gd O O O O Gd O Sc Sc O Gd O O O O Gd O Sc Sc O Gd O O O O Gd O Sc Sc O Gd O O O O Gd O Sc Sc O Gd O O Ge Se Se Ge Ge Se Se Ge Ge Se Se Ge Ge Se Se Ge Ge Se Se Ge Ge Se Se Ge Ge Se Se Ge Ge Se Se Ge Ge Se Se Ge Ge Se Se Ge Ge Se Se Ge Ge Se Se Ge Ge Se Se Ge Ge Se Se Ge Ge Se Se Ge Ge Se Se Ge Ge Se Se Ge Ge Se Se Ge Ge Se Se Ge Ge Se Se Ge", "substrate_atoms": 140, "positions_from_the_learned_potential_A": [[-1.99, 3.82, 6.73], [-1.99, 0.14, 6.73], [-2.63, 5.93, 7.41], [-4.87, 1.98, 7.18], [-5.63, 0.12, 7.58], [-5.63, 3.84, 7.58], [-0.52, 5.93, 7.75], [-2.79, 1.98, 7.72], [-3.88, 4.5, 8.67], [-3.87, 7.36, 8.67], [-1.03, 3.44, 9.33], [-1.02, 0.51, 9.33], [-5.3, 5.93, 10.0], [-3.45, 1.98, 10.0], [-2.76, 0.02, 10.35], [-2.76, 3.94, 10.35], [-2.05, 5.93, 10.59], [-0.11, 1.98, 10.74], [-4.39, 4.5, 11.5], [-4.38, 7.37, 11.51], [-1.68, 3.44, 12.1], [-1.68, 0.51, 12.1], [-2.83, 5.93, 12.85], [-4.77, 1.98, 12.91], [-5.45, 0.0, 13.21], [-5.45, 3.95, 13.21], [-0.68, 5.93, 13.51], [-2.63, 1.98, 13.57], [-3.77, 4.47, 14.32], [-3.77, 7.4, 14.32], [-1.04, 3.44, 14.97], [-1.04, 0.51, 14.97], [-5.35, 5.93, 15.72], [-3.41, 1.98, 15.78], [-2.73, 0.0, 16.08], [-2.73, 3.95, 16.08], [-2.05, 5.93, 16.38], [-0.1, 1.98, 16.44], [-4.41, 4.47, 17.19], [-4.41, 7.4, 17.19], [-1.68, 3.44, 17.84], [-1.68, 0.51, 17.84], [-2.83, 5.93, 18.59], [-4.77, 1.98, 18.65], [-5.45, 0.0, 18.95], [-5.45, 3.95, 18.95], [-0.68, 5.93, 19.25], [-2.63, 1.98, 19.31], [-3.77, 4.47, 20.06], [-3.77, 7.4, 20.06], [-1.08, 3.39, 20.67], [-1.03, 0.54, 20.72], [-5.37, 5.93, 21.43], [-3.4, 1.97, 21.5], [-2.71, 0.01, 21.8], [-2.74, 3.95, 21.75], [-2.0, 5.94, 22.03], [-0.08, 2.03, 22.15], [-4.45, 4.45, 22.84], [-4.39, 7.34, 22.86], [-1.72, 3.55, 23.59], [-1.77, 0.5, 23.69], [-2.63, 5.83, 24.2], [-4.71, 1.93, 24.27], [-5.31, 7.76, 24.58], [-5.46, 4.0, 24.56], [-0.59, 5.96, 24.92], [-2.72, 2.14, 24.9], [-3.61, 4.26, 25.54], [-3.71, 7.0, 25.7], [-7.44, 3.82, 6.73], [-7.44, 0.14, 6.73], [-8.08, 5.93, 7.41], [-10.33, 1.98, 7.18], [-0.18, 0.12, 7.58], [-0.18, 3.84, 7.58], [-5.97, 5.93, 7.75], [-8.24, 1.98, 7.72], [-9.33, 4.5, 8.67], [-9.33, 7.36, 8.67], [-6.48, 3.44, 9.33], [-6.48, 0.51, 9.33], [-10.75, 5.93, 10.0], [-8.9, 1.98, 10.0], [-8.21, 0.02, 10.35], [-8.21, 3.94, 10.35], [-7.5, 5.93, 10.59], [-5.56, 1.98, 10.74], [-9.84, 4.5, 11.5], [-9.84, 7.37, 11.51], [-7.14, 3.44, 12.1], [-7.14, 0.51, 12.1], [-8.28, 5.93, 12.85], [-10.22, 1.98, 12.91], [0.0, 0.0, 13.21], [0.0, 3.95, 13.21], [-6.13, 5.93, 13.51], [-8.08, 1.98, 13.57], [-9.22, 4.47, 14.32], [-9.22, 7.4, 14.32], [-6.49, 3.44, 14.97], [-6.49, 0.51, 14.97], [-10.8, 5.93, 15.72], [-8.86, 1.98, 15.78], [-8.18, 0.0, 16.08], [-8.18, 3.95, 16.08], [-7.5, 5.93, 16.38], [-5.55, 1.98, 16.44], [-9.86, 4.47, 17.19], [-9.86, 7.4, 17.19], [-7.14, 3.44, 17.84], [-7.14, 0.51, 17.84], [-8.28, 5.93, 18.59], [-10.22, 1.98, 18.65], [0.0, 0.0, 18.95], [0.0, 3.95, 18.95], [-6.13, 5.93, 19.25], [-8.08, 1.98, 19.31], [-9.22, 4.47, 20.06], [-9.22, 7.4, 20.06], [-6.52, 3.42, 20.68], [-6.51, 0.5, 20.7], [-10.78, 5.95, 21.39], [-8.86, 1.96, 21.53], [-8.16, 7.9, 21.82], [-8.16, 3.96, 21.83], [-7.51, 5.92, 22.19], [-5.57, 1.96, 22.14], [-10.01, 4.33, 22.72], [-9.91, 7.44, 22.88], [-7.04, 3.27, 23.47], [-7.08, 0.48, 23.6], [-8.18, 6.11, 24.47], [-10.46, 2.03, 24.45], [-10.81, 7.84, 24.64], [-10.72, 4.12, 24.57], [-6.12, 5.89, 24.92], [-8.27, 2.01, 24.95], [-8.94, 4.24, 25.34], [-9.03, 7.84, 25.54], [-10.4, 5.5, 49.27], [-0.51, 3.53, 47.93], [-8.2, 5.5, 48.03], [-3.05, 3.52, 47.51], [-8.52, 3.52, 46.37], [-2.82, 5.49, 45.87], [-6.06, 3.52, 45.81], [-0.3, 5.49, 45.26], [-5.84, 5.49, 44.14], [-0.6, 3.52, 43.61], [-8.31, 5.5, 43.55], [-3.09, 3.52, 43.09], [-8.54, 3.52, 41.87], [-2.87, 5.5, 41.41], [-6.05, 3.51, 41.36], [-0.37, 5.49, 40.9], [-5.83, 5.47, 39.68], [-0.6, 3.52, 39.22], [-8.31, 5.5, 39.17], [-3.09, 3.52, 38.71], [-8.54, 3.52, 37.49], [-2.87, 5.5, 37.03], [-6.05, 3.51, 36.97], [-0.37, 5.49, 36.52], [-5.83, 5.47, 35.29], [-0.6, 3.52, 34.84], [-8.31, 5.5, 34.79], [-3.09, 3.52, 34.33], [-8.54, 3.52, 33.1], [-2.87, 5.5, 32.65], [-6.07, 3.51, 32.72], [-0.38, 5.47, 32.11], [-5.77, 5.34, 31.0], [-0.61, 3.43, 30.46], [-8.27, 5.4, 30.3], [-2.98, 3.64, 29.62], [-8.83, 3.44, 28.73], [-2.02, 5.52, 28.17], [-6.64, 3.12, 27.22], [-4.24, 5.58, 26.87], [-10.4, 1.55, 49.27], [-0.51, 7.48, 47.93], [-8.2, 1.55, 48.03], [-3.05, 7.47, 47.51], [-8.52, 7.48, 46.37], [-2.82, 1.54, 45.87], [-6.06, 7.47, 45.81], [-0.3, 1.54, 45.26], [-5.84, 1.54, 44.14], [-0.6, 7.47, 43.61], [-8.31, 1.54, 43.55], [-3.09, 7.48, 43.09], [-8.54, 7.48, 41.87], [-2.87, 1.54, 41.41], [-6.05, 7.46, 41.36], [-0.37, 1.53, 40.9], [-5.83, 1.52, 39.68], [-0.6, 7.47, 39.22], [-8.31, 1.54, 39.17], [-3.09, 7.48, 38.71], [-8.54, 7.48, 37.49], [-2.87, 1.54, 37.03], [-6.05, 7.46, 36.97], [-0.37, 1.53, 36.52], [-5.83, 1.52, 35.29], [-0.6, 7.47, 34.84], [-8.31, 1.54, 34.79], [-3.09, 7.48, 34.33], [-8.54, 7.48, 33.1], [-2.87, 1.54, 32.65], [-6.04, 7.43, 32.53], [-0.39, 1.54, 32.2], [-5.8, 1.43, 30.82], [-0.44, 7.54, 30.47], [-8.32, 1.58, 30.39], [-2.78, 7.4, 29.69], [-8.45, 7.47, 28.73], [-2.85, 1.62, 27.9], [-5.93, 7.45, 28.78], [-5.28, 1.12, 27.09]], "relaxed_positions_A": [[-1.99, 3.82, 6.73], [-1.99, 0.14, 6.73], [-2.63, 5.93, 7.41], [-4.87, 1.98, 7.18], [-5.63, 0.12, 7.58], [-5.63, 3.84, 7.58], [-0.52, 5.93, 7.75], [-2.79, 1.98, 7.72], [-3.88, 4.5, 8.67], [-3.87, 7.36, 8.67], [-1.03, 3.44, 9.33], [-1.02, 0.51, 9.33], [-5.3, 5.93, 10.0], [-3.45, 1.98, 10.0], [-2.76, 0.02, 10.35], [-2.76, 3.94, 10.35], [-2.05, 5.93, 10.59], [-0.11, 1.98, 10.74], [-4.39, 4.5, 11.5], [-4.38, 7.37, 11.51], [-1.68, 3.44, 12.1], [-1.68, 0.51, 12.1], [-2.83, 5.93, 12.85], [-4.77, 1.98, 12.91], [-5.45, 0.0, 13.21], [-5.45, 3.95, 13.21], [-0.68, 5.93, 13.51], [-2.63, 1.98, 13.57], [-3.77, 4.47, 14.32], [-3.77, 7.4, 14.32], [-1.04, 3.44, 14.97], [-1.04, 0.51, 14.97], [-5.35, 5.93, 15.72], [-3.41, 1.98, 15.78], [-2.73, 0.0, 16.08], [-2.73, 3.95, 16.08], [-2.05, 5.93, 16.38], [-0.1, 1.98, 16.44], [-4.41, 4.47, 17.19], [-4.41, 7.4, 17.19], [-1.68, 3.44, 17.84], [-1.68, 0.51, 17.84], [-2.83, 5.93, 18.59], [-4.77, 1.98, 18.65], [-5.45, 0.0, 18.95], [-5.45, 3.95, 18.95], [-0.68, 5.93, 19.25], [-2.63, 1.98, 19.31], [-3.77, 4.47, 20.06], [-3.77, 7.4, 20.06], [-1.06, 3.42, 20.68], [-1.03, 0.52, 20.71], [-5.38, 5.92, 21.45], [-3.37, 1.97, 21.54], [-2.7, 0.01, 21.81], [-2.72, 3.95, 21.77], [-2.03, 5.93, 22.02], [-0.1, 2.0, 22.21], [-4.43, 4.43, 22.88], [-4.38, 7.37, 22.89], [-1.69, 3.54, 23.6], [-1.73, 0.48, 23.67], [-2.64, 5.86, 24.22], [-4.72, 1.94, 24.34], [-5.33, 7.76, 24.62], [-5.43, 4.0, 24.61], [-0.56, 5.95, 24.92], [-2.7, 2.11, 24.96], [-3.59, 4.27, 25.58], [-3.72, 7.06, 25.74], [-7.44, 3.82, 6.73], [-7.44, 0.14, 6.73], [-8.08, 5.93, 7.41], [-10.33, 1.98, 7.18], [-0.18, 0.12, 7.58], [-0.18, 3.84, 7.58], [-5.97, 5.93, 7.75], [-8.24, 1.98, 7.72], [-9.33, 4.5, 8.67], [-9.33, 7.36, 8.67], [-6.48, 3.44, 9.33], [-6.48, 0.51, 9.33], [-10.75, 5.93, 10.0], [-8.9, 1.98, 10.0], [-8.21, 0.02, 10.35], [-8.21, 3.94, 10.35], [-7.5, 5.93, 10.59], [-5.56, 1.98, 10.74], [-9.84, 4.5, 11.5], [-9.84, 7.37, 11.51], [-7.14, 3.44, 12.1], [-7.14, 0.51, 12.1], [-8.28, 5.93, 12.85], [-10.22, 1.98, 12.91], [0.0, 0.0, 13.21], [0.0, 3.95, 13.21], [-6.13, 5.93, 13.51], [-8.08, 1.98, 13.57], [-9.22, 4.47, 14.32], [-9.22, 7.4, 14.32], [-6.49, 3.44, 14.97], [-6.49, 0.51, 14.97], [-10.8, 5.93, 15.72], [-8.86, 1.98, 15.78], [-8.18, 0.0, 16.08], [-8.18, 3.95, 16.08], [-7.5, 5.93, 16.38], [-5.55, 1.98, 16.44], [-9.86, 4.47, 17.19], [-9.86, 7.4, 17.19], [-7.14, 3.44, 17.84], [-7.14, 0.51, 17.84], [-8.28, 5.93, 18.59], [-10.22, 1.98, 18.65], [0.0, 0.0, 18.95], [0.0, 3.95, 18.95], [-6.13, 5.93, 19.25], [-8.08, 1.98, 19.31], [-9.22, 4.47, 20.06], [-9.22, 7.4, 20.06], [-6.51, 3.44, 20.68], [-6.51, 0.49, 20.69], [-10.76, 5.95, 21.42], [-8.85, 1.97, 21.56], [-8.16, 7.92, 21.85], [-8.16, 3.95, 21.84], [-7.55, 5.93, 22.16], [-5.56, 1.96, 22.18], [-9.94, 4.36, 22.82], [-9.91, 7.49, 22.89], [-7.04, 3.33, 23.51], [-7.05, 0.5, 23.58], [-8.22, 6.02, 24.45], [-10.49, 2.01, 24.56], [-10.79, 7.84, 24.68], [-10.74, 4.09, 24.64], [-6.11, 5.89, 24.89], [-8.25, 2.0, 25.02], [-8.97, 4.19, 25.44], [-9.0, 7.8, 25.54], [-10.44, 5.55, 49.32], [-0.54, 3.57, 47.98], [-8.23, 5.55, 48.08], [-3.09, 3.56, 47.56], [-8.56, 3.57, 46.42], [-2.85, 5.54, 45.92], [-6.09, 3.56, 45.85], [-0.33, 5.53, 45.31], [-5.87, 5.54, 44.18], [-0.63, 3.56, 43.65], [-8.35, 5.54, 43.6], [-3.12, 3.57, 43.14], [-8.57, 3.57, 41.92], [-2.9, 5.54, 41.46], [-6.09, 3.55, 41.4], [-0.41, 5.53, 40.95], [-5.86, 5.52, 39.72], [-0.63, 3.56, 39.27], [-8.35, 5.54, 39.22], [-3.12, 3.57, 38.76], [-8.57, 3.57, 37.53], [-2.9, 5.54, 37.08], [-6.09, 3.55, 37.02], [-0.41, 5.53, 36.57], [-5.86, 5.52, 35.34], [-0.63, 3.56, 34.89], [-8.35, 5.54, 34.83], [-3.12, 3.57, 34.38], [-8.57, 3.57, 33.15], [-2.9, 5.54, 32.69], [-6.1, 3.55, 32.73], [-0.4, 5.54, 32.18], [-5.81, 5.41, 31.03], [-0.62, 3.49, 30.55], [-8.34, 5.45, 30.4], [-2.98, 3.7, 29.68], [-8.92, 3.5, 28.85], [-1.97, 5.55, 28.21], [-6.66, 3.16, 27.31], [-4.2, 5.61, 26.94], [-10.44, 1.59, 49.32], [-0.54, 7.52, 47.98], [-8.23, 1.59, 48.08], [-3.09, 7.52, 47.56], [-8.56, 7.52, 46.42], [-2.85, 1.58, 45.92], [-6.09, 7.52, 45.85], [-0.33, 1.58, 45.31], [-5.87, 1.58, 44.18], [-0.63, 7.51, 43.65], [-8.35, 1.59, 43.6], [-3.12, 7.52, 43.14], [-8.57, 7.52, 41.92], [-2.9, 1.58, 41.46], [-6.09, 7.51, 41.4], [-0.41, 1.57, 40.95], [-5.86, 1.56, 39.72], [-0.63, 7.51, 39.27], [-8.35, 1.59, 39.22], [-3.12, 7.52, 38.76], [-8.57, 7.52, 37.53], [-2.9, 1.58, 37.08], [-6.09, 7.51, 37.02], [-0.41, 1.57, 36.57], [-5.86, 1.56, 35.34], [-0.63, 7.51, 34.89], [-8.35, 1.59, 34.83], [-3.12, 7.52, 34.38], [-8.57, 7.52, 33.15], [-2.9, 1.58, 32.69], [-6.08, 7.49, 32.58], [-0.41, 1.58, 32.28], [-5.84, 1.5, 30.86], [-0.5, 7.59, 30.54], [-8.38, 1.65, 30.52], [-2.84, 7.4, 29.75], [-8.53, 7.54, 28.82], [-2.91, 1.63, 27.97], [-6.01, 7.47, 28.84], [-5.39, 1.13, 27.16]], "largest_force_eV_per_A": 0.029}, "notes_on_the_results": {"warnings": ["The joined cell has rearranged, moving an atom of Ge in GeSe by 1.7 Å, and another search could end elsewhere.", "The calculated cell of GeSe differs in shape from its measured one by over 5%, so the fit and the strains may not be the real crystal's."]}, "run_times": ["structure search with the learned potential PET-MAD and D3 (220 atoms): 430 s on 16 vCPUs (Intel Xeon).", "r²SCAN+rVV10 potentials and edges of a bulk crystal in our DFT code (20 atoms): 10 s on 16 vCPUs (AMD EPYC).", "HSE06 band edges of a bulk crystal in our DFT code (20 atoms): 62 s on 60 vCPUs (AMD EPYC).", "r²SCAN+rVV10 potentials and edges of a bulk crystal in our DFT code (8 atoms): 7 s on 16 vCPUs (AMD EPYC).", "HSE06 band edges of a bulk crystal in our DFT code (8 atoms): 10 s on 16 vCPUs (AMD EPYC).", "r²SCAN+rVV10 relaxation of a slab in our DFT code, 3 runs (140 to 220 atoms): 733 to 11,822 s each on 16 vCPUs (AMD EPYC, Intel Xeon).", "r²SCAN+rVV10 single point of a slab in our DFT code (220 atoms): 2,191 s on 60 vCPUs (Intel Xeon).", "r²SCAN+rVV10 single point of a slab in our DFT code (140 atoms): 541 s on 16 vCPUs (Intel Xeon).", "r²SCAN+rVV10 relaxation of a slab in our DFT code (80 atoms): 80 s on 16 vCPUs (AMD EPYC).", "r²SCAN+rVV10 single point of a slab in our DFT code (80 atoms): 65 s on 16 vCPUs (AMD EPYC)."]}